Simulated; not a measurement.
{"formula": "Cs2LiCr(CN)6", "space_group": "Fm-3m", "property": "magnetic ordering temperature, exchange couplings and magnons", "method": {"name": "r²SCAN fit to collinear orders' energies, with a classical Monte Carlo", "program": "The DFT code and UppASD 6.0.2", "known_error": "On insulators in our tests, it came within a quarter of the measured ordering temperature for 8 of 17, and was mostly too high."}, "notes": ["The couplings are from the energies of collinear orders, with the relaxed crystal held. 4 runs were made, in cells of up to 32 atoms. The k-meshes have 25 to 27 points.", "The Curie–Weiss temperature is much rougher than an ordering temperature, and can have the wrong sign where couplings compete.", "A coupling's neighbours are the number of such pairs that an atom of its first site has, on average.", "With the same couplings, quantum spins S would have mean-field and Curie–Weiss temperatures (S + 1)/S times as large as these classical ones.", "For Cr, Mn, Fe and Ni, r²SCAN's couplings are about 1.2 to 2.2 times too strong (judging by Alaei et al., arXiv:2504.15764). Classical spins order too low, which partly hides that in the temperature.", "The remaining notes are on the crystal's structure and ground state.", "r²SCAN can choose the wrong magnetic order, or give one to a crystal that really has none."], "caution": "Some of these results are doubtful; see the notes after them.", "structure": {"cell": {"a": 10.765}, "sites": [["Cs", "8c", 0.25, 0.25, 0.25], ["Li", "4a", 0, 0, 0], ["Cr", "4b", 0.5, 0.5, 0.5], ["C", "24e", 0.3106, 0, 0], ["N", "24e", 0.2026, 0, 0]], "relaxed_in": "r²SCAN", "starting_structure": "a calculated one from the Materials Project"}, "values": {"neel_temperature_K": null, "mean_field_temperature_K": 4.0, "curie_weiss_temperature_K": -12, "model_keeps_the_order": true, "magnon_bandwidth_meV": 1.4, "fastest_magnon_speed_km_per_s": 1.1, "mean_spins_with_what_they_induce_μB": {"Cr": 3.0}, "chief_couplings": [{"pair": "Cr–Cr", "distance_Å": 7.61, "neighbours": 12, "spins": "67% opposed", "J_meV": -0.26}]}, "ground_state": {"method": "r²SCAN", "program": "dft", "energy_above_hull_meV_per_atom": 163, "magnetic_order": "antiferromagnetic"}, "notes_on_the_results": {"notes": ["They are fitted to E = −Σ J e·e over pairs of unit vectors, so a positive J favours parallel spins. There is 1 coupling, out to 7.6 Å, which takes in those of longer bonds. The fit misses the energies by 0.01 meV per spin, where those energies span 2.1 meV per spin.", "All of one atom's couplings add up to: Cr +1.04 meV. In such a sum each counts as positive where it favours this order. In the model, parallel spins lie 2.1 meV per spin above this order, with the structure held.", "In the model this order is stable against every small turn, so no spiral, canting or other order lies lower.", "In a classical Monte Carlo (UppASD) it orders at 1.3 K, against 4.0 K in mean field. In two directions or three the order has next to no stiffness against a slow twist, since its couplings are weak there, or cancel. The Monte Carlo's figure then rests on what little holds the order together, and on the shape of the sample that was simulated, so it isn't given as a value. Whether and where the real crystal orders would also depend on quantum fluctuations and on the anisotropy, which is left out.", "The magnons are from linear spin-wave theory without anisotropy. The long waves' speed in the slowest direction couldn't be settled.", "The remaining notes are on the crystal's structure and ground state.", "Without a U, the gap in r²SCAN of a compound with moments on an open d shell can be several times too narrow."]}, "run_times": {"this_property": ["r²SCAN single point, 2 runs (32 atoms, 3×3×3 k-mesh, spin-polarised): 15 to 20 s each on 4 vCPUs (AMD EPYC).", "r²SCAN single point, 2 runs (32 atoms, 25 k-points, spin-polarised): 7 to 8 s each on 16 vCPUs (AMD EPYC).", "UppASD, classical Heisenberg Monte Carlo temperature scan with the model's ground state and spin waves (2 spins and 12 couplings per cell, supercells of some thousands of spins): 31 s on 16 vCPUs (AMD EPYC).", "Together these used 15 vCPU-minutes."]}}